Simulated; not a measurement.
{"series": "on β-Si₃N₄(0001) with 6.0 NH₂ and 6.0 NH per nm²: first ZrL₄ binds at N–H and loses L as HL; then NH₃ replaces the grafted group's L with NH₂, releasing HL (twice); and in this step NH₃ replaces the grafted group's L with NH₂, releasing HL", "what_changes": "the ligand L", "about": "These values are gathered from the members' own records, and the series may have further members that aren't given here. A pair of members is compared in the methods that have both. The methods disagree on it if two put it in opposite orders, each by more than any stated margin, and it's otherwise too close to tell if one is within that margin. Signs are counted likewise. A percentage is null where the mean size is within the margin. Agreement between methods doesn't show that they're right.", "quantities": [{"quantity": "the barrier from the lowest earlier minimum on the surface to the saddle, in eV", "methods_and_checks": [{"for": ["Cl"], "about": "Plane-wave PAW DFT on slabs in VASP 6.6.1, with no zero-point terms. A learned potential proposed the structures, r²SCAN+rVV10 converged them, and any other method is a single point on those. This sort of step missed our check against measurements. Against 4 measured apparent activation energies, of silanes with silica's OH and of water with Al–CH₃, with zero-point terms added, r²SCAN+rVV10 was off by 0.27 eV on average (31% of their mean size), and too low in 2. On the same structures the error was 0.26 eV (30%) in HSE06-D3(BJ), 0.28 eV (33%) in rev-vdW-DF2, 0.48 eV (56%) in RPBE. Of 5 differences over 0.3 eV between those cases, r²SCAN+rVV10 had the right sign in 3, and was off by 0.45 eV (55%) on average. One reference was measured in supercritical CO₂, and one is our slope through two measured rates. No barrier of a metal precursor, or on a nitride, was checked. As a rough test of energies, one molecule's ligand exchanges in r²SCAN+rVV10 released this share of a whole cycle's measured heat, which includes the film's condensation: 72% for Al₂O₃. These checks, and any counts of repeated searches, are from calculations in our DFT code, another code. On our DFT code's structures for 81 cases, VASP's barriers and energies differed from that code's by a mean 0.016 eV in r²SCAN+rVV10 (1.4% of their mean size), by 0.009 eV or less in HSE06-D3(BJ) and RPBE (under 1%), and by 0.031 eV in rev-vdW-DF2 (3%). In the 38 quickest of 64 cases that were repeated whole, r²SCAN+rVV10's values differed by a median 0.013 eV (1%). But three of those searches ended with another path or site, and had values up to fourfold, or 1.5 eV, apart. RPBE has no dispersion term, so can put a state that dispersion binds, as it does a large adsorbed molecule, far too high. The methods' agreement is therefore also counted without it."}, {"for": ["NMe₂"], "about": "Plane-wave PAW DFT on slabs in VASP 6.6.1, with no zero-point terms. A learned potential proposed the structures, r²SCAN+rVV10 converged them, and any other method is a single point on those. This sort of step missed our check against measurements. Against 4 measured apparent activation energies, of silanes with silica's OH and of water with Al–CH₃, with zero-point terms added, r²SCAN+rVV10 was off by 0.27 eV on average (31% of their mean size), and too low in 2. On the same structures the error was 0.26 eV (30%) in HSE06-D3(BJ), 0.28 eV (33%) in rev-vdW-DF2, 0.48 eV (56%) in RPBE. Of 5 differences over 0.3 eV between those cases, r²SCAN+rVV10 had the right sign in 3, and was off by 0.45 eV (55%) on average. One reference was measured in supercritical CO₂, and one is our slope through two measured rates. No barrier of a metal precursor, or on a nitride, was checked. As a rough test of energies, one molecule's ligand exchanges in r²SCAN+rVV10 released this share of a whole cycle's measured heat, which includes the film's condensation: 72% for Al₂O₃. These checks, and any counts of repeated searches, are from calculations in our DFT code, another code. On our DFT code's structures for 81 cases, VASP's barriers and energies differed from that code's by a mean 0.016 eV in r²SCAN+rVV10 (1.4% of their mean size), by 0.009 eV or less in HSE06-D3(BJ) and RPBE (under 1%), and by 0.031 eV in rev-vdW-DF2 (3%). In the 38 quickest of 64 cases that were repeated whole, r²SCAN+rVV10's values differed by a median 0.013 eV (1%). But three of those searches ended with another path or site, and had values up to fourfold, or 1.5 eV, apart. RPBE has no dispersion term, so can put a state that dispersion binds, as it does a large adsorbed molecule, far too high. The methods' agreement is therefore also counted without it. A value “on a cluster” is a hybrid's on the slab, corrected to the named method on a cluster that is cut from it, and so isn't independent of that hybrid's."}], "members": [{"member": "Cl", "r²SCAN+rVV10": 0.76, "HSE06-D3(BJ)": 0.84, "rev-vdW-DF2": 0.77, "RPBE": 0.97}, {"member": "NMe₂", "note": "Its own record lists a doubt. ", "r²SCAN+rVV10": 0.82, "HSE06-D3(BJ)": 0.97, "rev-vdW-DF2": 0.84, "RPBE": 1.15, "ωB97M-V on a cluster": 0.93}], "agreement": {"margin": 0.03, "all methods but RPBE and ωB97M-V on a cluster": {"on_each_member's_sign": {"agree": 2, "disagree": 0}, "on_each_pair's_order": {"agree": 1, "disagree": 0}}, "all methods": {"on_each_member's_sign": {"agree": 2, "disagree": 0}, "on_each_pair's_order": {"agree": 1, "disagree": 0}}, "HSE06-D3(BJ) against r²SCAN+rVV10": {"on_each_member's_sign": {"agree": 2, "disagree": 0}, "on_each_pair's_order": {"agree": 1, "disagree": 0}, "mean_difference": 0.115, "mean_absolute_difference_as_percent_of_the_mean_size": 14.6, "mean_absolute_difference_in_changes_between_members_as_percent_of_their_mean_size": 116.7}, "rev-vdW-DF2 against r²SCAN+rVV10": {"on_each_member's_sign": {"agree": 2, "disagree": 0}, "on_each_pair's_order": {"agree": 1, "disagree": 0}, "mean_difference": 0.015, "mean_absolute_difference_as_percent_of_the_mean_size": 1.9, "mean_absolute_difference_in_changes_between_members_as_percent_of_their_mean_size": 16.7}, "RPBE against r²SCAN+rVV10": {"on_each_member's_sign": {"agree": 2, "disagree": 0}, "on_each_pair's_order": {"agree": 1, "disagree": 0}, "mean_difference": 0.27, "mean_absolute_difference_as_percent_of_the_mean_size": 34.2, "mean_absolute_difference_in_changes_between_members_as_percent_of_their_mean_size": 200.0}}}, {"quantity": "the largest rise on the whole way from the reactants to the products, any desorption included, in eV", "methods_and_checks": [{"for": ["Cl"], "about": "Plane-wave PAW DFT on slabs in VASP 6.6.1, with no zero-point terms. A learned potential proposed the structures, r²SCAN+rVV10 converged them, and any other method is a single point on those. This sort of step missed our check against measurements. Against 4 measured apparent activation energies, of silanes with silica's OH and of water with Al–CH₃, with zero-point terms added, r²SCAN+rVV10 was off by 0.27 eV on average (31% of their mean size), and too low in 2. On the same structures the error was 0.26 eV (30%) in HSE06-D3(BJ), 0.28 eV (33%) in rev-vdW-DF2, 0.48 eV (56%) in RPBE. Of 5 differences over 0.3 eV between those cases, r²SCAN+rVV10 had the right sign in 3, and was off by 0.45 eV (55%) on average. One reference was measured in supercritical CO₂, and one is our slope through two measured rates. No barrier of a metal precursor, or on a nitride, was checked. As a rough test of energies, one molecule's ligand exchanges in r²SCAN+rVV10 released this share of a whole cycle's measured heat, which includes the film's condensation: 72% for Al₂O₃. These checks, and any counts of repeated searches, are from calculations in our DFT code, another code. On our DFT code's structures for 81 cases, VASP's barriers and energies differed from that code's by a mean 0.016 eV in r²SCAN+rVV10 (1.4% of their mean size), by 0.009 eV or less in HSE06-D3(BJ) and RPBE (under 1%), and by 0.031 eV in rev-vdW-DF2 (3%). In the 38 quickest of 64 cases that were repeated whole, r²SCAN+rVV10's values differed by a median 0.013 eV (1%). But three of those searches ended with another path or site, and had values up to fourfold, or 1.5 eV, apart. RPBE has no dispersion term, so can put a state that dispersion binds, as it does a large adsorbed molecule, far too high. The methods' agreement is therefore also counted without it."}, {"for": ["NMe₂"], "about": "Plane-wave PAW DFT on slabs in VASP 6.6.1, with no zero-point terms. A learned potential proposed the structures, r²SCAN+rVV10 converged them, and any other method is a single point on those. This sort of step missed our check against measurements. Against 4 measured apparent activation energies, of silanes with silica's OH and of water with Al–CH₃, with zero-point terms added, r²SCAN+rVV10 was off by 0.27 eV on average (31% of their mean size), and too low in 2. On the same structures the error was 0.26 eV (30%) in HSE06-D3(BJ), 0.28 eV (33%) in rev-vdW-DF2, 0.48 eV (56%) in RPBE. Of 5 differences over 0.3 eV between those cases, r²SCAN+rVV10 had the right sign in 3, and was off by 0.45 eV (55%) on average. One reference was measured in supercritical CO₂, and one is our slope through two measured rates. No barrier of a metal precursor, or on a nitride, was checked. As a rough test of energies, one molecule's ligand exchanges in r²SCAN+rVV10 released this share of a whole cycle's measured heat, which includes the film's condensation: 72% for Al₂O₃. These checks, and any counts of repeated searches, are from calculations in our DFT code, another code. On our DFT code's structures for 81 cases, VASP's barriers and energies differed from that code's by a mean 0.016 eV in r²SCAN+rVV10 (1.4% of their mean size), by 0.009 eV or less in HSE06-D3(BJ) and RPBE (under 1%), and by 0.031 eV in rev-vdW-DF2 (3%). In the 38 quickest of 64 cases that were repeated whole, r²SCAN+rVV10's values differed by a median 0.013 eV (1%). But three of those searches ended with another path or site, and had values up to fourfold, or 1.5 eV, apart. RPBE has no dispersion term, so can put a state that dispersion binds, as it does a large adsorbed molecule, far too high. The methods' agreement is therefore also counted without it. A value “on a cluster” is a hybrid's on the slab, corrected to the named method on a cluster that is cut from it, and so isn't independent of that hybrid's."}], "members": [{"member": "Cl", "r²SCAN+rVV10": 2.2, "HSE06-D3(BJ)": 2.23, "rev-vdW-DF2": 2.09, "RPBE": 1.77}, {"member": "NMe₂", "note": "Its own record lists a doubt. ", "r²SCAN+rVV10": 0.95, "HSE06-D3(BJ)": 0.98, "rev-vdW-DF2": 0.92, "RPBE": 1.15, "ωB97M-V on a cluster": 0.93}], "agreement": {"margin": 0.03, "all methods but RPBE and ωB97M-V on a cluster": {"on_each_member's_sign": {"agree": 2, "disagree": 0}, "on_each_pair's_order": {"agree": 1, "disagree": 0}}, "all methods": {"on_each_member's_sign": {"agree": 2, "disagree": 0}, "on_each_pair's_order": {"agree": 1, "disagree": 0}}, "HSE06-D3(BJ) against r²SCAN+rVV10": {"on_each_member's_sign": {"agree": 2, "disagree": 0}, "on_each_pair's_order": {"agree": 1, "disagree": 0}, "mean_difference": 0.03, "mean_absolute_difference_as_percent_of_the_mean_size": 1.9, "mean_absolute_difference_in_changes_between_members_as_percent_of_their_mean_size": 0.0}, "rev-vdW-DF2 against r²SCAN+rVV10": {"on_each_member's_sign": {"agree": 2, "disagree": 0}, "on_each_pair's_order": {"agree": 1, "disagree": 0}, "mean_difference": -0.07, "mean_absolute_difference_as_percent_of_the_mean_size": 4.4, "mean_absolute_difference_in_changes_between_members_as_percent_of_their_mean_size": 6.4}, "RPBE against r²SCAN+rVV10": {"on_each_member's_sign": {"agree": 2, "disagree": 0}, "on_each_pair's_order": {"agree": 1, "disagree": 0}, "mean_difference": -0.115, "mean_absolute_difference_as_percent_of_the_mean_size": 20.0, "mean_absolute_difference_in_changes_between_members_as_percent_of_their_mean_size": 50.4}}}, {"quantity": "the saddle's energy from the gas, in eV", "methods_and_checks": [{"for": ["Cl"], "about": "Plane-wave PAW DFT on slabs in VASP 6.6.1, with no zero-point terms. A learned potential proposed the structures, r²SCAN+rVV10 converged them, and any other method is a single point on those. This sort of step missed our check against measurements. Against 4 measured apparent activation energies, of silanes with silica's OH and of water with Al–CH₃, with zero-point terms added, r²SCAN+rVV10 was off by 0.27 eV on average (31% of their mean size), and too low in 2. On the same structures the error was 0.26 eV (30%) in HSE06-D3(BJ), 0.28 eV (33%) in rev-vdW-DF2, 0.48 eV (56%) in RPBE. Of 5 differences over 0.3 eV between those cases, r²SCAN+rVV10 had the right sign in 3, and was off by 0.45 eV (55%) on average. One reference was measured in supercritical CO₂, and one is our slope through two measured rates. No barrier of a metal precursor, or on a nitride, was checked. As a rough test of energies, one molecule's ligand exchanges in r²SCAN+rVV10 released this share of a whole cycle's measured heat, which includes the film's condensation: 72% for Al₂O₃. These checks, and any counts of repeated searches, are from calculations in our DFT code, another code. On our DFT code's structures for 81 cases, VASP's barriers and energies differed from that code's by a mean 0.016 eV in r²SCAN+rVV10 (1.4% of their mean size), by 0.009 eV or less in HSE06-D3(BJ) and RPBE (under 1%), and by 0.031 eV in rev-vdW-DF2 (3%). In the 38 quickest of 64 cases that were repeated whole, r²SCAN+rVV10's values differed by a median 0.013 eV (1%). But three of those searches ended with another path or site, and had values up to fourfold, or 1.5 eV, apart. RPBE has no dispersion term, so can put a state that dispersion binds, as it does a large adsorbed molecule, far too high. The methods' agreement is therefore also counted without it."}, {"for": ["NMe₂"], "about": "Plane-wave PAW DFT on slabs in VASP 6.6.1, with no zero-point terms. A learned potential proposed the structures, r²SCAN+rVV10 converged them, and any other method is a single point on those. This sort of step missed our check against measurements. Against 4 measured apparent activation energies, of silanes with silica's OH and of water with Al–CH₃, with zero-point terms added, r²SCAN+rVV10 was off by 0.27 eV on average (31% of their mean size), and too low in 2. On the same structures the error was 0.26 eV (30%) in HSE06-D3(BJ), 0.28 eV (33%) in rev-vdW-DF2, 0.48 eV (56%) in RPBE. Of 5 differences over 0.3 eV between those cases, r²SCAN+rVV10 had the right sign in 3, and was off by 0.45 eV (55%) on average. One reference was measured in supercritical CO₂, and one is our slope through two measured rates. No barrier of a metal precursor, or on a nitride, was checked. As a rough test of energies, one molecule's ligand exchanges in r²SCAN+rVV10 released this share of a whole cycle's measured heat, which includes the film's condensation: 72% for Al₂O₃. These checks, and any counts of repeated searches, are from calculations in our DFT code, another code. On our DFT code's structures for 81 cases, VASP's barriers and energies differed from that code's by a mean 0.016 eV in r²SCAN+rVV10 (1.4% of their mean size), by 0.009 eV or less in HSE06-D3(BJ) and RPBE (under 1%), and by 0.031 eV in rev-vdW-DF2 (3%). In the 38 quickest of 64 cases that were repeated whole, r²SCAN+rVV10's values differed by a median 0.013 eV (1%). But three of those searches ended with another path or site, and had values up to fourfold, or 1.5 eV, apart. RPBE has no dispersion term, so can put a state that dispersion binds, as it does a large adsorbed molecule, far too high. The methods' agreement is therefore also counted without it. A value “on a cluster” is a hybrid's on the slab, corrected to the named method on a cluster that is cut from it, and so isn't independent of that hybrid's."}], "members": [{"member": "Cl", "r²SCAN+rVV10": 0.27, "HSE06-D3(BJ)": 0.35, "rev-vdW-DF2": 0.31, "RPBE": 0.78}, {"member": "NMe₂", "note": "Its own record lists a doubt. ", "r²SCAN+rVV10": 0.1, "HSE06-D3(BJ)": 0.22, "rev-vdW-DF2": 0.16, "RPBE": 0.74, "ωB97M-V on a cluster": 0.26}], "agreement": {"margin": 0.03, "all methods but RPBE and ωB97M-V on a cluster": {"on_each_member's_sign": {"agree": 2, "disagree": 0}, "on_each_pair's_order": {"agree": 1, "disagree": 0}}, "all methods": {"on_each_member's_sign": {"agree": 2, "disagree": 0}, "on_each_pair's_order": {"agree": 1, "disagree": 0}}, "HSE06-D3(BJ) against r²SCAN+rVV10": {"on_each_member's_sign": {"agree": 2, "disagree": 0}, "on_each_pair's_order": {"agree": 1, "disagree": 0}, "mean_difference": 0.1, "mean_absolute_difference_as_percent_of_the_mean_size": 54.1, "mean_absolute_difference_in_changes_between_members_as_percent_of_their_mean_size": 23.5}, "rev-vdW-DF2 against r²SCAN+rVV10": {"on_each_member's_sign": {"agree": 2, "disagree": 0}, "on_each_pair's_order": {"agree": 1, "disagree": 0}, "mean_difference": 0.05, "mean_absolute_difference_as_percent_of_the_mean_size": 27.0, "mean_absolute_difference_in_changes_between_members_as_percent_of_their_mean_size": 11.8}, "RPBE against r²SCAN+rVV10": {"on_each_member's_sign": {"agree": 2, "disagree": 0}, "on_each_pair's_order": {"agree": 1, "disagree": 0}, "mean_difference": 0.575, "mean_absolute_difference_as_percent_of_the_mean_size": 310.8, "mean_absolute_difference_in_changes_between_members_as_percent_of_their_mean_size": 76.5}}}, {"quantity": "the adsorption energy, in eV", "methods_and_checks": [{"for": ["Cl"], "about": "Plane-wave PAW DFT on slabs in VASP 6.6.1, with no zero-point terms. A learned potential proposed the structures, r²SCAN+rVV10 converged them, and any other method is a single point on those. This sort of step missed our check against measurements. Against 4 measured apparent activation energies, of silanes with silica's OH and of water with Al–CH₃, with zero-point terms added, r²SCAN+rVV10 was off by 0.27 eV on average (31% of their mean size), and too low in 2. On the same structures the error was 0.26 eV (30%) in HSE06-D3(BJ), 0.28 eV (33%) in rev-vdW-DF2, 0.48 eV (56%) in RPBE. Of 5 differences over 0.3 eV between those cases, r²SCAN+rVV10 had the right sign in 3, and was off by 0.45 eV (55%) on average. One reference was measured in supercritical CO₂, and one is our slope through two measured rates. No barrier of a metal precursor, or on a nitride, was checked. As a rough test of energies, one molecule's ligand exchanges in r²SCAN+rVV10 released this share of a whole cycle's measured heat, which includes the film's condensation: 72% for Al₂O₃. These checks, and any counts of repeated searches, are from calculations in our DFT code, another code. On our DFT code's structures for 81 cases, VASP's barriers and energies differed from that code's by a mean 0.016 eV in r²SCAN+rVV10 (1.4% of their mean size), by 0.009 eV or less in HSE06-D3(BJ) and RPBE (under 1%), and by 0.031 eV in rev-vdW-DF2 (3%). In the 38 quickest of 64 cases that were repeated whole, r²SCAN+rVV10's values differed by a median 0.013 eV (1%). But three of those searches ended with another path or site, and had values up to fourfold, or 1.5 eV, apart. RPBE has no dispersion term, so can put a state that dispersion binds, as it does a large adsorbed molecule, far too high. The methods' agreement is therefore also counted without it."}, {"for": ["NMe₂"], "about": "Plane-wave PAW DFT on slabs in VASP 6.6.1, with no zero-point terms. A learned potential proposed the structures, r²SCAN+rVV10 converged them, and any other method is a single point on those. This sort of step missed our check against measurements. Against 4 measured apparent activation energies, of silanes with silica's OH and of water with Al–CH₃, with zero-point terms added, r²SCAN+rVV10 was off by 0.27 eV on average (31% of their mean size), and too low in 2. On the same structures the error was 0.26 eV (30%) in HSE06-D3(BJ), 0.28 eV (33%) in rev-vdW-DF2, 0.48 eV (56%) in RPBE. Of 5 differences over 0.3 eV between those cases, r²SCAN+rVV10 had the right sign in 3, and was off by 0.45 eV (55%) on average. One reference was measured in supercritical CO₂, and one is our slope through two measured rates. No barrier of a metal precursor, or on a nitride, was checked. As a rough test of energies, one molecule's ligand exchanges in r²SCAN+rVV10 released this share of a whole cycle's measured heat, which includes the film's condensation: 72% for Al₂O₃. These checks, and any counts of repeated searches, are from calculations in our DFT code, another code. On our DFT code's structures for 81 cases, VASP's barriers and energies differed from that code's by a mean 0.016 eV in r²SCAN+rVV10 (1.4% of their mean size), by 0.009 eV or less in HSE06-D3(BJ) and RPBE (under 1%), and by 0.031 eV in rev-vdW-DF2 (3%). In the 38 quickest of 64 cases that were repeated whole, r²SCAN+rVV10's values differed by a median 0.013 eV (1%). But three of those searches ended with another path or site, and had values up to fourfold, or 1.5 eV, apart. RPBE has no dispersion term, so can put a state that dispersion binds, as it does a large adsorbed molecule, far too high. The methods' agreement is therefore also counted without it. A value “on a cluster” is a hybrid's on the slab, corrected to the named method on a cluster that is cut from it, and so isn't independent of that hybrid's."}], "members": [{"member": "Cl", "r²SCAN+rVV10": -0.49, "HSE06-D3(BJ)": -0.49, "rev-vdW-DF2": -0.46, "RPBE": -0.19}, {"member": "NMe₂", "note": "Its own record lists a doubt. In its adsorbed state a bond of the surface's own has already changed. ", "r²SCAN+rVV10": -0.72, "HSE06-D3(BJ)": -0.74, "rev-vdW-DF2": -0.69, "RPBE": -0.41, "ωB97M-V on a cluster": -0.68}], "agreement": {"margin": 0.03, "all methods but RPBE and ωB97M-V on a cluster": {"on_each_member's_sign": {"agree": 2, "disagree": 0}, "on_each_pair's_order": {"agree": 1, "disagree": 0}}, "all methods": {"on_each_member's_sign": {"agree": 2, "disagree": 0}, "on_each_pair's_order": {"agree": 1, "disagree": 0}}, "HSE06-D3(BJ) against r²SCAN+rVV10": {"on_each_member's_sign": {"agree": 2, "disagree": 0}, "on_each_pair's_order": {"agree": 1, "disagree": 0}, "mean_difference": -0.01, "mean_absolute_difference_as_percent_of_the_mean_size": 1.7, "mean_absolute_difference_in_changes_between_members_as_percent_of_their_mean_size": 8.7}, "rev-vdW-DF2 against r²SCAN+rVV10": {"on_each_member's_sign": {"agree": 2, "disagree": 0}, "on_each_pair's_order": {"agree": 1, "disagree": 0}, "mean_difference": 0.03, "mean_absolute_difference_as_percent_of_the_mean_size": 5.0, "mean_absolute_difference_in_changes_between_members_as_percent_of_their_mean_size": 0.0}, "RPBE against r²SCAN+rVV10": {"on_each_member's_sign": {"agree": 2, "disagree": 0}, "on_each_pair's_order": {"agree": 1, "disagree": 0}, "mean_difference": 0.305, "mean_absolute_difference_as_percent_of_the_mean_size": 50.4, "mean_absolute_difference_in_changes_between_members_as_percent_of_their_mean_size": 4.3}}}, {"quantity": "the reaction energy, in eV"}]}